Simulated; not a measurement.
{"formula": "Ga5Al4", "space_group": "I4/mmm", "property": "Bader charges", "method": {"name": "r²SCAN, with Bader's analysis of the density", "program": "our DFT code", "known_error": "In our tests on over 100 crystals, our DFT code's and VASP's mean charges of an element differed by 0.01 e in the median, and by about 0.3 e at most, in perchlorates, where our DFT code's match a calculation with all the electrons."}, "notes": ["Sites are numbered by element in the order of the structure's list, and are given only where an element's atoms differ by 0.05 e or more.", "A Bader charge is not an oxidation state: in a salt it's usually smaller, and in an alloy it also counts how the atoms share the space.", "Our own script averages the atoms' charges, and gives any maximum of the density on a bond between two like atoms of a non-metal or metalloid to those atoms.", "Electrons between the atoms, as in an electride, count as an atom's unless the density has a maximum there."], "structure": {"cell": {"a": 8.746, "c": 3.931}, "sites": [["Ga", "2a", 0, 0, 0], ["Ga", "8i", 0.3282, 0, 0], ["Al", "8h", 0.3336, 0.3336, 0]], "relaxed_in": "r²SCAN", "starting_structure": "a calculated one from the Alexandria database"}, "values": {"mean_charges_e": {"Ga": -0.41, "Al": 0.51}, "charges_of_unlike_sites_e": {"Ga1": -0.51, "Ga2": -0.38}, "mean_basin_volumes_Å3": {"Ga": 18.6, "Al": 14.3}}, "ground_state": {"method": "r²SCAN", "program": "our DFT code", "energy_above_hull_meV_per_atom": 105, "magnetic_order": "none"}, "run_times": {"this_property": ["Our DFT code, r²SCAN single point with Bader charges (9 atoms, 648 k-points): 18 s on 4 vCPUs (AMD EPYC)."]}}